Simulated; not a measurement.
{"formula": "SrMnF6", "space_group": "Fm-3m", "property": "effective masses", "method": {"name": "r²SCAN+U without spin–orbit coupling or phonons, as the bare bands' conductivity masses, averaged over each edge's carriers at 300 K", "program": "The DFT code and BoltzTraP2 26.3.1"}, "notes": ["The distance to the next band is the least at one k-point, among the states within 0.1 eV of the edge.", "The masses are averaged over magnetic domains.", "The moments are held in their order, which a real crystal may have lost at 300 K. Another order, even of nearly the same energy, can halve or double a heavy mass.", "Values are capped at 50 mₑ. A heavier mass is only rough, and the interpolation's noise can make it far too light.", "These masses can depend strongly on the U, and with the same U two codes differed by a quarter in one of our tests. Real carriers in such a crystal may hop as small polarons, which are left out.", "The remaining notes are on the crystal's structure and ground state.", "In our tests on five chlorides and bromides, the gap in r²SCAN with a U was up to 1.5 eV too narrow. We have tested no fluoride, whose gap may be several eV too narrow.", "r²SCAN+U can choose the wrong magnetic order, or give one to a crystal that really has none."], "caution": "Some of these results are doubtful; see the notes after them.", "structure": {"cell": {"a": 8.424}, "sites": [["Sr", "4a", 0, 0, 0], ["Mn", "4b", 0.5, 0.5, 0.5], ["F", "24e", 0.2854, 0, 0]], "relaxed_in": "r²SCAN+U (U = 1.7 eV on Mn)", "starting_structure": "a calculated one from the Alexandria database"}, "values": {"electron_mass_mₑ": "over 50", "electron_density_of_states_mass_mₑ": "over 50", "distance_to_the_next_conduction_band_of_its_spin_eV": 0.0, "hole_mass_mₑ": 15, "hole_density_of_states_mass_mₑ": 30, "effective_density_of_valence_states_at_300_K_per_cm3": 4.1e+21, "distance_to_the_next_valence_band_of_its_spin_eV": 0.0}, "ground_state": {"method": "r²SCAN+U", "program": "dft", "energy_above_hull_meV_per_atom": 48, "magnetic_order": "antiferromagnetic", "kind_of_order_is_decided_in_this_method": false}, "notes_on_the_results": {"notes": ["Electrons: 340 mₑ in all directions. Their density-of-states mass, with all bands and valleys, is 54 mₑ. Two bands of one spin meet at the edge, to within 5 meV.", "The magnetic cell is twice as large as the crystal's primitive cell. That folds the bands, so the next band can be the same one, brought from another wavevector.", "A check of the slopes at some points suggests that the interpolation makes the electrons about 10% too heavy.", "The remaining notes are on the crystal's structure and ground state.", "The crystal lies 48 meV per atom above another structure of this formula, one built by analogy with a form of SrCrF₆, in space group R-3m.", "The magnetic order is undecided, since the lowest states are too close to rank with confidence.", "The gap depends on the order: in r²SCAN+U and on the same k-points, another state, with a net moment of 3.0 μB per formula unit, has a gap that is 0.18 eV narrower."], "on_the_method": {"known_error": "We have no test on magnets or on bands as narrow as its electrons' and holes', whose masses depend strongly on the functional and the U, and whose real carriers often hop as small polarons."}}, "run_times": {"this_property": ["r²SCAN+U single point with band energies, 5 runs (16 atoms, 256 k-points, spin-polarised): from 21 s (bands at 28 k-points) to 72 s (bands at 320 k-points) on 16 vCPUs (Intel Xeon), summing to 3.5 min.", "BoltzTraP2, band interpolation and Boltzmann transport (16 atoms, 22 bands, 165 irreducible k-points): 9 s on 4 vCPUs (AMD EPYC).", "Together these used 56 vCPU-minutes."]}}